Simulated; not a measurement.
{"series": "On surfaces of ZrF₄, a metal atom takes 2 CH₃ in exchange for the surface's halide", "what_changes": "the face or the site", "about": "These values are gathered from the members' own records, and the series may have further members that aren't given here. A pair of members is compared in the methods that have both. The methods disagree on it if two put it in opposite orders, each by more than any stated margin, and it's otherwise too close to tell if one is within that margin. Signs are counted likewise. A percentage is null where the mean size is within the margin. Agreement between methods doesn't show that they're right.", "quantities": [{"quantity": "the energy to take up the last ligand from its acid, in eV", "methods_and_checks": ["A model of a step in thermal atomic layer etching. Materials and reagents are varied systematically, so this pair needn't be a known or workable etch. Each value is the energy of its equation's right side less the left, so a large positive one is a very unfavourable step. What isn't in square brackets is a gas. Each gas is the one written molecule, though some would condense or form dimers, as those of Al and Ga do strongly. Plane-wave PAW DFT, with no zero-point terms. Learned potentials proposed the structures, r²SCAN+rVV10 converged them, and any other method is a single point on those. RPBE has no dispersion term, so can put a state that dispersion binds, as it does a large adsorbed molecule, far too high. This sort missed our check against the temperatures at which chlorosilanes and TiCl₄ begin to etch fluoride powders, which tests only an order. Over 17 cases, the energy of an atom's whole removal from one flat face in r²SCAN+rVV10 put 28 of 38 like pairs (74%) in the measured order, where the mark was 75% and chance gives 50%. Those cases rest on seven slabs, and no other ligand or sort of surface was tested. With two or more ligands on the atom, one search alone can miss a far lower form. "], "members": [{"member": "amorphous ZrF₄", "note": "[Zr with 1 CH₃] + CH₄ → [Zr with 2 CH₃] + HF. With 2 CH₃, a form with a ligand on a neighbouring atom may lie lower. Its own record lists a doubt.", "r²SCAN+rVV10": 2.49, "HSE06-D3(BJ)": 2.24, "rev-vdW-DF2": 2.36, "RPBE": 2.33, "ωB97M-V": 2.47}, {"member": "β-ZrF₄(-111)", "note": "[Zr with 1 CH₃] + CH₄ → [Zr with 2 CH₃] + HF. With 2 CH₃, a form with a ligand on a neighbouring atom may lie lower.", "r²SCAN+rVV10": 2.94, "HSE06-D3(BJ)": 2.65, "rev-vdW-DF2": 2.83, "RPBE": 2.86, "ωB97M-V": 2.93}, {"member": "β-ZrF₄(100)", "note": "[Zr with 1 CH₃] + CH₄ → [Zr with 2 CH₃] + HF. With 2 CH₃, a form with a ligand on a neighbouring atom may lie lower.", "r²SCAN+rVV10": 2.62, "HSE06-D3(BJ)": 2.48, "rev-vdW-DF2": 2.54, "RPBE": 2.66, "ωB97M-V": 2.53}, {"member": "β-ZrF₄(100) with one added ZrF₄ unit", "note": "[Zr with 1 CH₃] + CH₄ → [Zr with 2 CH₃] + HF. It starts from a rebuilt surface, 0.06 eV below the prepared one in r²SCAN+rVV10, in which the Zr atom has 6 F as neighbours. HSE06-D3(BJ), rev-vdW-DF2 and above all RPBE put the prepared surface below the rebuilt one, which shifts their values wherever only one side is rebuilt. With 2 CH₃, a form with a ligand on a neighbouring atom may lie lower.", "r²SCAN+rVV10": 2.42, "HSE06-D3(BJ)": 2.45, "rev-vdW-DF2": 2.5, "ωB97M-V": 2.35}]}, {"quantity": "the energy for the atom to leave with its ligands, in eV", "methods_and_checks": ["A model of a step in thermal atomic layer etching. Materials and reagents are varied systematically, so this pair needn't be a known or workable etch. Each value is the energy of its equation's right side less the left, so a large positive one is a very unfavourable step. What isn't in square brackets is a gas. Each gas is the one written molecule, though some would condense or form dimers, as those of Al and Ga do strongly. Plane-wave PAW DFT, with no zero-point terms. Learned potentials proposed the structures, r²SCAN+rVV10 converged them, and any other method is a single point on those. RPBE has no dispersion term, so can put a state that dispersion binds, as it does a large adsorbed molecule, far too high. This sort missed our check against the temperatures at which chlorosilanes and TiCl₄ begin to etch fluoride powders, which tests only an order. Over 17 cases, the energy of an atom's whole removal from one flat face in r²SCAN+rVV10 put 28 of 38 like pairs (74%) in the measured order, where the mark was 75% and chance gives 50%. Those cases rest on seven slabs, and no other ligand or sort of surface was tested. With two or more ligands on the atom, one search alone can miss a far lower form. "], "members": [{"member": "amorphous ZrF₄", "note": "[Zr with 2 CH₃] → [vacancy] + ZrF₂(CH₃)₂. With 2 CH₃, a form with a ligand on a neighbouring atom may lie lower. Its own record lists a doubt.", "r²SCAN+rVV10": 2.85, "HSE06-D3(BJ)": 2.76, "rev-vdW-DF2": 2.35, "ωB97M-V": 2.84}, {"member": "β-ZrF₄(-111)", "note": "[Zr with 2 CH₃] → [vacancy] + ZrF₂(CH₃)₂. With 2 CH₃, a form with a ligand on a neighbouring atom may lie lower.", "r²SCAN+rVV10": 2.17, "HSE06-D3(BJ)": 2.01, "rev-vdW-DF2": 1.5, "RPBE": -0.13, "ωB97M-V": 2.13}, {"member": "β-ZrF₄(100)", "note": "[Zr with 2 CH₃] → [vacancy] + ZrF₂(CH₃)₂. With 2 CH₃, a form with a ligand on a neighbouring atom may lie lower.", "r²SCAN+rVV10": 3.28, "HSE06-D3(BJ)": 2.98, "rev-vdW-DF2": 2.4, "RPBE": 0.23, "ωB97M-V": 3.37}, {"member": "β-ZrF₄(100) with one added ZrF₄ unit", "note": "[Zr with 2 CH₃] → [vacancy] + ZrF₂(CH₃)₂. It starts from a rebuilt surface, 0.06 eV below the prepared one in r²SCAN+rVV10, in which the Zr atom has 6 F as neighbours. HSE06-D3(BJ), rev-vdW-DF2 and above all RPBE put the prepared surface below the rebuilt one, which shifts their values wherever only one side is rebuilt. With 2 CH₃, a form with a ligand on a neighbouring atom may lie lower.", "r²SCAN+rVV10": 2.08, "HSE06-D3(BJ)": 1.57, "rev-vdW-DF2": 1.24, "RPBE": -0.85, "ωB97M-V": 2.08}]}, {"quantity": "the energy of the whole removal from this site, in eV", "methods_and_checks": ["A model of a step in thermal atomic layer etching. Materials and reagents are varied systematically, so this pair needn't be a known or workable etch. Each value is the energy of its equation's right side less the left, so a large positive one is a very unfavourable step. What isn't in square brackets is a gas. Each gas is the one written molecule, though some would condense or form dimers, as those of Al and Ga do strongly. Plane-wave PAW DFT, with no zero-point terms. Learned potentials proposed the structures, r²SCAN+rVV10 converged them, and any other method is a single point on those. RPBE has no dispersion term, so can put a state that dispersion binds, as it does a large adsorbed molecule, far too high. This sort missed our check against the temperatures at which chlorosilanes and TiCl₄ begin to etch fluoride powders, which tests only an order. Over 17 cases, the energy of an atom's whole removal from one flat face in r²SCAN+rVV10 put 28 of 38 like pairs (74%) in the measured order, where the mark was 75% and chance gives 50%. Those cases rest on seven slabs, and no other ligand or sort of surface was tested. With two or more ligands on the atom, one search alone can miss a far lower form. "], "members": [{"member": "amorphous ZrF₄", "note": "[surface] + 2 CH₄ → [vacancy] + ZrF₂(CH₃)₂ + 2 HF. Its own record lists a doubt.", "r²SCAN+rVV10": 7.84, "HSE06-D3(BJ)": 7.35, "rev-vdW-DF2": 7.16, "ωB97M-V": 7.74}, {"member": "β-ZrF₄(-111)", "note": "[surface] + 2 CH₄ → [vacancy] + ZrF₂(CH₃)₂ + 2 HF.", "r²SCAN+rVV10": 7.62, "HSE06-D3(BJ)": 7.04, "rev-vdW-DF2": 6.79, "RPBE": 5.27, "ωB97M-V": 7.51}, {"member": "β-ZrF₄(100)", "note": "[surface] + 2 CH₄ → [vacancy] + ZrF₂(CH₃)₂ + 2 HF.", "r²SCAN+rVV10": 8.32, "HSE06-D3(BJ)": 7.72, "rev-vdW-DF2": 7.33, "RPBE": 5.4, "ωB97M-V": 8.25}, {"member": "β-ZrF₄(100) with one added ZrF₄ unit", "note": "[surface] + 2 CH₄ → [vacancy] + ZrF₂(CH₃)₂ + 2 HF. It starts from a rebuilt surface, 0.06 eV below the prepared one in r²SCAN+rVV10, in which the Zr atom has 6 F as neighbours. HSE06-D3(BJ), rev-vdW-DF2 and above all RPBE put the prepared surface below the rebuilt one, which shifts their values wherever only one side is rebuilt.", "r²SCAN+rVV10": 6.97, "HSE06-D3(BJ)": 6.16, "rev-vdW-DF2": 5.98, "ωB97M-V": 6.88}]}, {"quantity": "the energy to take up the last ligand from another reagent, in eV", "methods_and_checks": ["A model of a step in thermal atomic layer etching. Materials and reagents are varied systematically, so this pair needn't be a known or workable etch. Each value is the energy of its equation's right side less the left, so a large positive one is a very unfavourable step. What isn't in square brackets is a gas. Each gas is the one written molecule, though some would condense or form dimers, as those of Al and Ga do strongly. Plane-wave PAW DFT, with no zero-point terms. Learned potentials proposed the structures, r²SCAN+rVV10 converged them, and any other method is a single point on those. RPBE has no dispersion term, so can put a state that dispersion binds, as it does a large adsorbed molecule, far too high. This sort missed our check against the temperatures at which chlorosilanes and TiCl₄ begin to etch fluoride powders, which tests only an order. Over 17 cases, the energy of an atom's whole removal from one flat face in r²SCAN+rVV10 put 28 of 38 like pairs (74%) in the measured order, where the mark was 75% and chance gives 50%. Those cases rest on seven slabs, and no other ligand or sort of surface was tested. With two or more ligands on the atom, one search alone can miss a far lower form. "], "members": [{"member": "amorphous ZrF₄", "note": "[Zr with 1 CH₃] + Al(CH₃)₃ → [Zr with 2 CH₃] + AlF(CH₃)₂. With 2 CH₃, a form with a ligand on a neighbouring atom may lie lower. Its own record lists a doubt.", "r²SCAN+rVV10": 0.32, "HSE06-D3(BJ)": 0.2, "rev-vdW-DF2": 0.25, "ωB97M-V": 0.35}, {"member": "β-ZrF₄(-111)", "note": "[Zr with 1 CH₃] + Al(CH₃)₃ → [Zr with 2 CH₃] + AlF(CH₃)₂. With 2 CH₃, a form with a ligand on a neighbouring atom may lie lower.", "r²SCAN+rVV10": 0.77, "HSE06-D3(BJ)": 0.61, "rev-vdW-DF2": 0.73, "RPBE": 0.8, "ωB97M-V": 0.82}, {"member": "β-ZrF₄(100)", "note": "[Zr with 1 CH₃] + Al(CH₃)₃ → [Zr with 2 CH₃] + AlF(CH₃)₂. With 2 CH₃, a form with a ligand on a neighbouring atom may lie lower.", "r²SCAN+rVV10": 0.45, "HSE06-D3(BJ)": 0.44, "rev-vdW-DF2": 0.44, "RPBE": 0.6}, {"member": "β-ZrF₄(100) with one added ZrF₄ unit", "note": "[Zr with 1 CH₃] + Al(CH₃)₃ → [Zr with 2 CH₃] + AlF(CH₃)₂. It starts from a rebuilt surface, 0.06 eV below the prepared one in r²SCAN+rVV10, in which the Zr atom has 6 F as neighbours. HSE06-D3(BJ), rev-vdW-DF2 and above all RPBE put the prepared surface below the rebuilt one, which shifts their values wherever only one side is rebuilt. With 2 CH₃, a form with a ligand on a neighbouring atom may lie lower.", "r²SCAN+rVV10": 0.25, "rev-vdW-DF2": 0.4, "ωB97M-V": 0.23}]}, {"quantity": "the energy of the whole removal from this site by that reagent, in eV", "methods_and_checks": ["A model of a step in thermal atomic layer etching. Materials and reagents are varied systematically, so this pair needn't be a known or workable etch. Each value is the energy of its equation's right side less the left, so a large positive one is a very unfavourable step. What isn't in square brackets is a gas. Each gas is the one written molecule, though some would condense or form dimers, as those of Al and Ga do strongly. Plane-wave PAW DFT, with no zero-point terms. Learned potentials proposed the structures, r²SCAN+rVV10 converged them, and any other method is a single point on those. RPBE has no dispersion term, so can put a state that dispersion binds, as it does a large adsorbed molecule, far too high. This sort missed our check against the temperatures at which chlorosilanes and TiCl₄ begin to etch fluoride powders, which tests only an order. Over 17 cases, the energy of an atom's whole removal from one flat face in r²SCAN+rVV10 put 28 of 38 like pairs (74%) in the measured order, where the mark was 75% and chance gives 50%. Those cases rest on seven slabs, and no other ligand or sort of surface was tested. With two or more ligands on the atom, one search alone can miss a far lower form. "], "members": [{"member": "amorphous ZrF₄", "note": "[surface] + 2 Al(CH₃)₃ → [vacancy] + ZrF₂(CH₃)₂ + 2 AlF(CH₃)₂. Its own record lists a doubt.", "r²SCAN+rVV10": 3.5, "HSE06-D3(BJ)": 3.28, "rev-vdW-DF2": 2.96, "ωB97M-V": 3.51}, {"member": "β-ZrF₄(-111)", "note": "[surface] + 2 Al(CH₃)₃ → [vacancy] + ZrF₂(CH₃)₂ + 2 AlF(CH₃)₂.", "r²SCAN+rVV10": 3.28, "HSE06-D3(BJ)": 2.96, "rev-vdW-DF2": 2.59, "RPBE": 1.15, "ωB97M-V": 3.28}, {"member": "β-ZrF₄(100)", "note": "[surface] + 2 Al(CH₃)₃ → [vacancy] + ZrF₂(CH₃)₂ + 2 AlF(CH₃)₂.", "r²SCAN+rVV10": 3.98, "HSE06-D3(BJ)": 3.64, "rev-vdW-DF2": 3.13, "RPBE": 1.28, "ωB97M-V": 4.02}, {"member": "β-ZrF₄(100) with one added ZrF₄ unit", "note": "[surface] + 2 Al(CH₃)₃ → [vacancy] + ZrF₂(CH₃)₂ + 2 AlF(CH₃)₂. It starts from a rebuilt surface, 0.06 eV below the prepared one in r²SCAN+rVV10, in which the Zr atom has 6 F as neighbours. HSE06-D3(BJ), rev-vdW-DF2 and above all RPBE put the prepared surface below the rebuilt one, which shifts their values wherever only one side is rebuilt.", "r²SCAN+rVV10": 2.63, "HSE06-D3(BJ)": 2.08, "rev-vdW-DF2": 1.78, "ωB97M-V": 2.65}]}]}